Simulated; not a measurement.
{"conductor": "ZrN (rock salt)", "space_group": "Fm-3m (225)", "shape": "a free-standing (110) film", "atoms_in_the_bare_cut's_repeat": "Zr7N7", "nominal_thickness_nm_at_r²SCAN's_lattice": 1.13, "series": ["The (110) films of ZrN (rock salt)", "Conductors' bare films of about 1.15 nm in thickness"], "about": "The ballistic conductance counts the channels that are open along the current, with the atoms at rest. It's the most that this perfect periodic structure could pass, with ideal contacts, and isn't a resistivity: a real line conducts far less once it's longer than a mean free path, and roughness can scatter its surface's states most.", "method": "Plane-wave PAW DFT in VASP, in r²SCAN, PBEsol and RPBE, at 450 eV, with the datasets N and Zr_sv, about 15 Å of vacuum and no dipole correction. The structure is r²SCAN's, and in PBEsol and RPBE it's scaled evenly to that method's own bulk volume, without being relaxed again. The self-consistent run, which gives the work function, has a Gaussian smearing of 0.06 eV, and k-points that span 60 Å or more. In its fixed potential we took the bands and their slopes at 1180 k-points in r²SCAN, on a mesh that is 3 times as fine near the Fermi level. Our own script then continued each level linearly across its cell of that mesh, found the chemical potential at 300 K, and averaged the number of open channels over the electrons' energies. The bulk's values are calculated likewise, along the same direction. The nominal thickness is that of a layer that holds the conductor's atoms at the bulk's mean volume for an atom. The excess energy is at 0 K, over as much of the bulk crystal as its atoms make. 1 fΩ m² is 10⁻¹⁵ Ω m², and one quantum is 77.5 µS.", "structure_found_by": "It's a flat cut through the crystal. It keeps r²SCAN's bulk lattice along its plane, in the shortest repeat. PBEsol relaxed all its atoms, both as cut and from a shaken start with no symmetry. The shaken one ended no lower, to within 6 meV, so r²SCAN then relaxed the other. Longer repeats and other packings weren't searched, so it needn't be the lowest form, and a real film might reconstruct or break up. r²SCAN's relaxation has 0.1 eV of smearing, and k-points that span 40 Å or more. With those it also tried a start with parallel moments and one with mixed signs. The cell is 0.088 eV lower with moments, so it was relaxed again with them, and the other methods start from those. Each method's final run also started from larger moments, whose state is taken, with no further relaxation, if it's over 3 meV lower. Another magnetic order may be lower still.", "tests": "Our sums gave free electrons' exact conductance within 1% in one, two and three dimensions, but they can miscount at a node or a small gap, usually upwards, unless the mesh there is very fine. Several metals' bulk conductances are within about 1% of those that a second code, our DFT code, gave by another method, and CoSi's and CuAl2's within 3%. A finer mesh moved most tested bulks' by at most about 1%. In seven films, of Cu, Ru, Mo, NiAl, MoP, CoSi and NbAs, a cutoff of 600 eV, 5 Å more vacuum, denser k-points or a finer mesh for the bands moved r²SCAN's conductance by at most 1.1%, its excess energy by 0.4% and its work function by 0.03 eV (0.7%). ", "lab_check": "The conductance hasn't been checked against measurements. The work functions missed our check, on 24 clean faces of ten elements, in films of 1.5 nm or more, against Derry, Kern and Worth's recommended values (as arXiv:1902.07811 quotes them). On average r²SCAN's were 0.28 eV (5.9%) off, PBEsol's 0.20 eV (4.2%) and RPBE's 0.41 eV (8.7%), mostly too low, where our mark was 5%. Their changes between faces were 38 to 43% off, against a mark of 35%, though about 89% had the right sign.", "doubts": ["Some of these results are doubtful; see the notes after them."], "results": {"r²SCAN": {"ballistic_conductance_along": {"[1-10]": {"in_quanta_of_2e2_over_h_per_nm_of_width": 10.7, "per_area_of_the_cross_section_per_fOhm_m2": 0.733, "the_bulk's_per_fOhm_m2": 1.13, "over_the_bulk's": 0.65, "quanta_with_the_chemical_potential_shifted_by_eV": {"-0.2": 10.5, "-0.1": 10.4, "+0.1": 10.8, "+0.2": 11.3}, "percent_in_the_up_spin": 54, "conductivity_over_the_bulk's_if_all_states_had_one_lifetime": 0.394}, "[001]": {"in_quanta_of_2e2_over_h_per_nm_of_width": 11.9, "per_area_of_the_cross_section_per_fOhm_m2": 0.81, "the_bulk's_per_fOhm_m2": 1.05, "over_the_bulk's": 0.771, "quanta_with_the_chemical_potential_shifted_by_eV": {"-0.2": 10.0, "-0.1": 11.0, "+0.1": 12.4, "+0.2": 13.1}, "percent_in_the_up_spin": 51, "conductivity_over_the_bulk's_if_all_states_had_one_lifetime": 0.582}}, "density_of_states_at_the_chemical_potential_per_eV_and_atom_of_the_conductor": 0.387, "the_bulk's_density_of_states": 0.323, "work_function_eV": 3.57, "excess_energy_eV_per_atom": 0.362, "excess_energy_per_nominal_surface_J_m2": 2.74, "moments_in_the_atoms'_spheres_muB": {"least": -0.01, "most": 0.27, "sum": 0.55}}, "PBEsol": {"lengths_scaled_by": 0.9931, "ballistic_conductance_along": {"[1-10]": {"in_quanta_of_2e2_over_h_per_nm_of_width": 11.7, "per_area_of_the_cross_section_per_fOhm_m2": 0.804, "the_bulk's_per_fOhm_m2": 1.14, "over_the_bulk's": 0.702, "quanta_with_the_chemical_potential_shifted_by_eV": {"-0.2": 10.2, "-0.1": 11.1, "+0.1": 12.2, "+0.2": 12.1}, "percent_in_the_up_spin": 54, "conductivity_over_the_bulk's_if_all_states_had_one_lifetime": 0.408}, "[001]": {"in_quanta_of_2e2_over_h_per_nm_of_width": 12.1, "per_area_of_the_cross_section_per_fOhm_m2": 0.835, "the_bulk's_per_fOhm_m2": 1.06, "over_the_bulk's": 0.789, "quanta_with_the_chemical_potential_shifted_by_eV": {"-0.2": 10.5, "-0.1": 11.4, "+0.1": 12.3, "+0.2": 12.3}, "percent_in_the_up_spin": 51, "conductivity_over_the_bulk's_if_all_states_had_one_lifetime": 0.545}}, "density_of_states_at_the_chemical_potential_per_eV_and_atom_of_the_conductor": 0.449, "the_bulk's_density_of_states": 0.324, "work_function_eV": 3.27, "excess_energy_eV_per_atom": 0.384, "excess_energy_per_nominal_surface_J_m2": 2.94, "moments_in_the_atoms'_spheres_muB": {"least": -0.01, "most": 0.13, "sum": 0.28}}, "RPBE": {"lengths_scaled_by": 1.0071, "ballistic_conductance_along": {"[1-10]": {"in_quanta_of_2e2_over_h_per_nm_of_width": 11.2, "per_area_of_the_cross_section_per_fOhm_m2": 0.758, "the_bulk's_per_fOhm_m2": 1.11, "over_the_bulk's": 0.681, "quanta_with_the_chemical_potential_shifted_by_eV": {"-0.2": 10.4, "-0.1": 10.6, "+0.1": 11.7, "+0.2": 11.6}, "percent_in_the_up_spin": 55, "conductivity_over_the_bulk's_if_all_states_had_one_lifetime": 0.407}, "[001]": {"in_quanta_of_2e2_over_h_per_nm_of_width": 11.6, "per_area_of_the_cross_section_per_fOhm_m2": 0.789, "the_bulk's_per_fOhm_m2": 1.03, "over_the_bulk's": 0.766, "quanta_with_the_chemical_potential_shifted_by_eV": {"-0.2": 10.1, "-0.1": 11.1, "+0.1": 12.2, "+0.2": 12.6}, "percent_in_the_up_spin": 50, "conductivity_over_the_bulk's_if_all_states_had_one_lifetime": 0.554}}, "density_of_states_at_the_chemical_potential_per_eV_and_atom_of_the_conductor": 0.451, "the_bulk's_density_of_states": 0.344, "work_function_eV": 3.24, "excess_energy_eV_per_atom": 0.315, "excess_energy_per_nominal_surface_J_m2": 2.35, "moments_in_the_atoms'_spheres_muB": {"least": -0.01, "most": 0.19, "sum": 0.38}}, "PBEsol+SOC": {"no_result": "It's magnetic in PBEsol, and we added spin–orbit coupling only where there are no moments."}}, "agreement_on_the_conductance_per_area": {"[1-10]": {"range_across_methods_as_percent_of_their_mean": 9, "it_is": "below the bulk's in every method"}, "[001]": {"range_across_methods_as_percent_of_their_mean": 6, "it_is": "below the bulk's in every method"}}, "inside_the_film": {"about": "In r²SCAN. The shares of the conductance along [1-10] weigh each state by its projections on the atoms' spheres, which favour d orbitals.", "layers": 7, "spacings_of_the_top_layers_in_the_bulk_and_here_A": [[1.62, 1.457], [1.62, 1.683], [1.62, 1.624]], "percent_of_the_conductance_by_layer_from_the_top": [["ZrN", 18.1], ["ZrN", 10.5], ["ZrN", 13.7], ["ZrN", 15.3], ["ZrN", 13.7], ["ZrN", 10.5], ["ZrN", 18.1]]}, "structure_in_r²SCAN": {"repeat_A": [[3.2402, 0.0, 0.0], [0.0, 4.5823, 0.0]], "currents'_directions": {"[1-10]": [1.0, 0.0, 0.0], "[001]": [0.0, 1.0, 0.0]}, "atoms_A": [["N", 0.0, 2.291, 7.62], ["Zr", 0.0, 0.0, 7.553], ["N", 1.62, 0.0, 9.061], ["Zr", 1.62, 2.291, 9.026], ["N", 0.0, 2.291, 10.75], ["Zr", 0.0, 0.0, 10.703], ["N", 1.62, 0.0, 12.35], ["Zr", 1.62, 2.291, 12.35], ["N", 0.0, 2.291, 13.95], ["Zr", 0.0, 0.0, 13.997], ["N", 1.62, 0.0, 15.639], ["Zr", 1.62, 2.291, 15.674], ["N", 0.0, 2.291, 17.08], ["Zr", 0.0, 0.0, 17.147]], "their_moments_muB": [-0.01, 0.24, 0.0, 0.01, 0.0, -0.03, -0.01, 0.01, 0.0, -0.03, 0.0, 0.01, -0.01, 0.24]}, "notes_on_the_results": {"doubts": ["It has moments in r²SCAN, unlike the bulk in these runs. r²SCAN tends to overestimate a metal's moments, so they may be too large or spurious."]}, "run_times": ["r²SCAN relaxation of a bulk crystal, in VASP, 2 runs (2 atoms): 19 to 39 s each on 16 vCPUs (AMD EPYC, Intel Xeon).", "r²SCAN bands of a bulk crystal, in VASP (2 atoms): 324 s on 16 vCPUs (Intel Xeon).", "PBEsol relaxation of a bulk crystal, in VASP, 2 runs (2 atoms): 15 to 22 s each on 16 vCPUs (AMD EPYC).", "PBEsol bands of a bulk crystal, in VASP (2 atoms): 155 s on 16 vCPUs (AMD EPYC).", "RPBE relaxation of a bulk crystal, in VASP, 2 runs (2 atoms): 8 to 14 s each on 16 vCPUs (AMD EPYC, Intel Xeon).", "RPBE bands of a bulk crystal, in VASP (2 atoms): 183 s on 16 vCPUs (Intel Xeon).", "PBEsol bands with spin–orbit coupling of a bulk crystal, in VASP (2 atoms): 1,030 s on 16 vCPUs (AMD EPYC).", "PBEsol relaxation of a film, in VASP, 2 runs (14 atoms): 391 to 674 s each on 16 vCPUs (AMD EPYC).", "r²SCAN relaxation of a film, in VASP, 2 runs (14 atoms): 637 to 2,194 s each on 16 vCPUs (AMD EPYC, Intel Xeon).", "r²SCAN single point of a film, in VASP, 3 runs (14 atoms): 978 to 1,585 s each on 16 vCPUs (AMD EPYC).", "r²SCAN bands of a film, in VASP (14 atoms): 21,191 s on 16 vCPUs (AMD EPYC).", "r²SCAN single point of a bulk crystal, in VASP (2 atoms): 100 s on 16 vCPUs (AMD EPYC).", "PBEsol bands of a film, in VASP (14 atoms): 9,097 s on 16 vCPUs (AMD EPYC).", "PBEsol single point of a film, in VASP (14 atoms): 912 s on 16 vCPUs (AMD EPYC).", "PBEsol single point of a bulk crystal, in VASP (2 atoms): 70 s on 16 vCPUs (AMD EPYC).", "RPBE bands of a film, in VASP (14 atoms): 9,482 s on 16 vCPUs (AMD EPYC).", "RPBE single point of a film, in VASP (14 atoms): 1,156 s on 16 vCPUs (Intel Xeon).", "RPBE single point of a bulk crystal, in VASP (2 atoms): 92 s on 16 vCPUs (Intel Xeon)."]}